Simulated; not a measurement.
{"formula": "CoNi3Si8", "space_group": "Pm-3m", "property": "vacancy", "of": {"defect": "Si vacancy", "charge": 0}, "method": {"name": "r²SCAN supercell, relaxed in a fixed cell", "program": "dft", "known_error": "In 25 pure metals the vacancy's energy was 0.3 eV from the measured one on average and up to 1.1 eV off; no alloy or metallic compound was checked, and of magnetic compounds only two oxides, whose O vacancies were 0.3 and 0.9 eV too high."}, "notes": ["It is in a supercell of 48 atoms that repeats every 9.3 Å.", "In the compound the chemical potential of Si is at most its element's, and wherever it is lower, the vacancy costs less by as much."], "caution": "Some of these results are doubtful; see the notes after them.", "structure": {"cell": {"a": 5.351}, "sites": [["Co", "1a", 0, 0, 0], ["Ni", "3c", 0, 0.5, 0.5], ["Si", "8g", 0.2481, 0.2481, 0.2481]], "relaxed_in": "r²SCAN", "starting_structure": "an ordered model of a disordered alloy, made by putting other elements into a structure from the Materials Project or the Crystallography Open Database and relaxing it with the learned potential PET-OMat"}, "values": {"formation_energy_with_its_atom_put_in_its_element_eV": 1.38, "the_same_with_no_atom_moved_eV": 1.48, "element_as": "Si (space group Fd-3m)", "change_of_net_moment_muB": 0.0}, "ground_state": {"method": "r²SCAN", "program": "dft", "energy_above_hull_meV_per_atom": 0, "magnetic_order": "none"}, "notes_on_the_results": {"notes": ["Relaxing moves the nearest atoms: 1 Co by 0.05 Å outwards; 3 Ni by 0.02 Å outwards on average; 6 Si by 0.02 Å inwards on average.", "The defect shifts the Fermi level of so small a cell, so the energy can lie 0.5 eV above a lone defect's.", "A learned potential (PET-OMat) gave DFT its first guess, and found no other low minimum by pushing the atoms around this vacancy."]}, "run_times": {"this_property": ["The learned potential PET-OMat, relaxations of a supercell with a vacancy (47 atoms, 1 defect position): 28 s on 16 vCPUs (Intel Xeon).", "r²SCAN relaxation in a fixed cell, 2 runs (3×3×3 k-mesh, 4 steps): 20 s (47 atoms) and 21 s (48 atoms) on 16 vCPUs (AMD EPYC).", "r²SCAN single point, 3 runs (47 atoms): from 30 s (3×3×3 k-mesh, spin-polarised) to 84 s (7×7×7 k-mesh) on 16 vCPUs (AMD EPYC), summing to 2.5 min.", "r²SCAN single point, 3 runs: from 6 s (12 atoms, 108 k-points) to 44 s (47 atoms, 3×3×3 k-mesh) on 4 vCPUs (AMD EPYC), summing to 60 s.", "Together these used 63 vCPU-minutes.", "Its runs, timed or not, include those on the perfect crystal, but not any shared ones behind its element's energy."]}}